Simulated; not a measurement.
{"formula": "HfCrFeAl", "space_group": "F-43m", "property": "band gap and magnetic moments under pressure", "method": {"name": "r²SCAN, from cells of slightly less and more volume with the shape and atoms relaxed, at 0 K", "program": "dft", "known_error": "In our tests of r²SCAN on nine mostly stiff crystals without moments, the gap's dE/d ln V was on average 1.0 eV from the measured one and its dE/dP 7 meV per GPa, though a soft crystal's error per GPa can be many times that, and those tests say nothing of a magnet's slopes."}, "notes": ["The slopes leave out spin–orbit coupling, which can change them.", "The remaining notes are on the crystal's structure and ground state.", "r²SCAN puts the magnetic metals Cr, Fe and Co too low in energy beside many of their compounds, so one that has been made can seem unstable, most of all where that element is among its competing phases.", "In an intermetallic compound, boride, carbide or silicide of a transition metal, the gap in r²SCAN can be too wide as well as too narrow.", "r²SCAN can choose the wrong magnetic order, or give one to a crystal that really has none."], "caution": "Some of these results are doubtful; see the notes after them.", "structure": {"cell": {"a": 6.174}, "sites": [["Hf", "4a", 0, 0, 0], ["Cr", "4c", 0.25, 0.25, 0.25], ["Fe", "4d", 0.75, 0.75, 0.75], ["Al", "4b", 0.5, 0.5, 0.5]], "relaxed_in": "r²SCAN", "starting_structure": "a calculated one from the Open Quantum Materials Database"}, "values": {"gap_slope_with_pressure_meV_per_GPa": null, "gap_slope_with_log_volume_eV": null, "least_direct_gap_slope_with_log_volume_eV": 1.25, "log_moment_slope_with_log_volume": 1.38, "hydrostatic_bulk_modulus_GPa": 131}, "ground_state": {"method": "r²SCAN", "program": "dft", "energy_above_hull_meV_per_atom": 84, "band_gap_eV": 0.92, "band_gap_with_spin_orbit_eV": 0.89, "magnetic_order": "ferrimagnetic"}, "notes_on_the_results": {"notes": ["With 2% less and more volume (steps of 0.02 in ln V), and the shape and atoms relaxed, in the same magnetic order, the pressure changes by +2.74 and −2.51 GPa, which is a bulk modulus of 131 GPa.", "The r²SCAN gap changes by −25 meV when squeezed and by −6 meV when stretched. Those make no single slope, as the bottom of the conduction bands moves to another k-point when stretched. The squeezed side alone gives a dE/d ln V of 1.27 eV and the stretched side −0.31, and neither counts as a result.", "The least direct gap changes by −26 meV when squeezed and by +24 meV when stretched, so its dE/d ln V is 1.25 eV and its dE/dP is −9.5 meV per GPa.", "The integral of the spin density's size, which is 1.20 μB per atom, changes by −2.81% when squeezed and by +2.71% when stretched, so d ln m/d ln V is 1.38. The net moment doesn't change."]}, "run_times": {"this_property": ["r²SCAN relaxation in a fixed cell, 3 runs (4 atoms, 9×9×9 k-mesh, spin-polarised, 1 step): 9 to 10 s each on 4 vCPUs (Intel Xeon), summing to 28 s.", "r²SCAN single point with band energies, 3 runs (4 atoms, 9×9×9 k-mesh, spin-polarised): from 8 s to 15 s (both of those: bands at 35 k-points) on 4 vCPUs (Intel Xeon), summing to 31 s.", "Together these used 3.9 vCPU-minutes."]}}